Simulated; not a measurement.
{"material": "amorphous Ge₆Te₇₇S₁₇", "nominal_atomic_percent": {"Ge": 6.0, "S": 17.0, "Te": 77.0}, "how_its_cells_were_made": "A learned potential (a NEP) cooled 6 melts of about 100 atoms (starting temperature 1200 K) at 0.7 K/ps, under 0.3 GPa, and another, PET-MAD, annealed them. VASP, in r²SCAN+rVV10 without spin, then relaxed each glass's atoms and volume at 0 K. The melts were cooled under a load, which was chosen to bring six trial glasses near their measured densities. So fast a quench leaves more disorder than a real glass has, and the composition may really crystallise or unmix.", "caution": "Some of these results are doubtful; see the notes after them.", "cell": "Number 3 of 6. One cell's values scatter about the glass's.", "atoms_in_the_cell": {"Ge": 6, "S": 17, "Te": 77}, "structure": {"method": "A learned potential's quench, last relaxed in r²SCAN+rVV10 by our DFT code.", "cubic_cell_side_angstrom": 15.168, "positions_angstrom": {"Ge": [[13.74, 2.24, 14.81], [13.3, 2.38, 2.94], [15.13, 4.86, 1.42], [15.08, 0.58, 12.77], [13.01, 5.84, 4.07], [0.62, 6.68, 6.18]], "S": [[9.93, 13.44, 1.25], [13.69, 0.57, 4.2], [14.24, 1.42, 5.96], [0.55, 1.25, 14.84], [13.82, 5.59, 6.13], [13.73, 4.47, 14.89], [11.5, 7.42, 4.52], [1.08, 6.51, 8.41], [2.04, 5.2, 0.8], [11.88, 3.92, 3.72], [14.32, 6.67, 2.47], [1.31, 1.3, 11.3], [3.01, 9.06, 4.66], [12.37, 1.39, 1.18], [13.05, 1.63, 12.78], [14.75, 13.53, 12.78], [0.2, 3.12, 2.76]], "Te": [[10.57, 6.76, 11.7], [4.18, 5.51, 12.12], [10.3, 14.51, 4.25], [11.26, 15.06, 6.82], [8.45, 10.97, 4.52], [10.45, 12.9, 8.42], [7.07, 2.97, 9.91], [10.36, 4.11, 12.58], [5.99, 5.5, 2.97], [10.79, 14.01, 14.29], [7.38, 8.05, 7.33], [6.46, 8.31, 14.81], [1.72, 7.5, 14.87], [10.22, 2.9, 9.38], [0.66, 9.18, 5.32], [7.67, 9.63, 10.69], [5.26, 9.88, 1.62], [3.75, 10.02, 10.37], [9.72, 4.97, 0.17], [13.97, 4.33, 10.9], [0.91, 10.18, 10.83], [7.67, 12.33, 1.09], [6.72, 3.83, 6.55], [12.42, 10.64, 14.12], [3.92, 11.46, 13.5], [3.07, 12.98, 4.29], [2.44, 5.28, 4.96], [1.32, 10.42, 13.79], [8.64, 2.53, 0.99], [6.51, 9.09, 4.02], [1.62, 6.42, 12.33], [14.05, 6.66, 9.47], [4.25, 2.37, 0.58], [6.33, 14.91, 13.27], [2.36, 0.26, 3.2], [10.65, 8.66, 7.63], [8.11, 1.0, 4.04], [10.63, 8.52, 2.52], [9.87, 9.49, 14.52], [15.07, 12.67, 1.85], [12.31, 11.53, 4.98], [9.37, 14.34, 10.53], [8.73, 5.88, 6.14], [10.4, 9.81, 10.15], [4.5, 2.74, 12.71], [7.25, 12.63, 6.38], [4.36, 2.14, 3.5], [8.65, 4.65, 2.97], [0.25, 12.67, 4.77], [4.6, 1.51, 7.19], [14.54, 14.2, 8.78], [3.71, 9.2, 7.67], [3.38, 14.14, 13.12], [4.91, 12.5, 9.6], [13.57, 8.98, 12.16], [9.12, 0.96, 13.54], [7.98, 11.38, 13.65], [7.26, 3.62, 12.64], [13.32, 10.34, 7.41], [13.16, 13.3, 10.95], [2.87, 14.3, 10.38], [5.92, 14.48, 4.87], [8.98, 2.01, 6.74], [7.74, 6.97, 11.63], [13.04, 2.53, 9.05], [4.97, 6.81, 7.98], [10.37, 5.79, 8.57], [6.83, 0.06, 9.9], [12.72, 10.5, 2.39], [2.94, 7.25, 3.02], [1.14, 3.38, 7.56], [0.56, 11.88, 7.74], [5.78, 15.06, 0.81], [3.49, 3.35, 8.98], [1.6, 0.93, 6.4], [1.68, 10.64, 1.6], [5.48, 5.74, 0.27]]}}, "density": {"method": "The volume that VASP's r²SCAN+rVV10 gave after the learned potential's quench.", "known_error": "It was about 4% under the measured density in 32 chalcogenide glasses and films.", "g_per_cm3": 5.14}, "thermal_conductivity": {"method": "Calculated by the harmonic theory of Allen and Feldman, in r²SCAN+rVV10 without spin, by our plane-wave PAW DFT code. That relaxed the cell's atoms again at its volume, to 0.003 eV/Å, and found its force constants by perturbation theory, at 300 eV and Γ. They were interpolated to 4×4×4 wavevectors. The long-ranged forces of the Born charges are left out in this cell, where the filled and empty levels at that k-point, which may be a defect's, lie within 0.5 eV, and the levels there are smeared by 0.05 eV. A mode's diffusivity sums its couplings to the others by the heat flux, and we gave that sum's delta function a Gaussian's standard deviation of 0.29 meV, which is four spacings of the lower half of the modes. The modes have Bose–Einstein statistics, and the structure is frozen at every temperature. Anharmonicity, the long free paths of sound waves, any electrons' heat and a film's interfaces are left out.", "known_error": "It usually reads low, and it failed its check on changes. For about 35 chalcogenide glasses and films at room temperature, it gave a median of about 0.75 of the measured value, and 0.6 to 1.15 for eight in ten. Most bulk selenides read about 0.7, as did Ge₂Sb₂Te₅, the best-measured film, while one laboratory's films and two Te-rich glasses mostly read high. It followed the changes among bulk Ge–Ga–Se glasses, but among like tellurides it did worse than assuming none. Other temperatures are unchecked, and many such glasses soften or crystallise below 600 K.", "cautions": ["Some of these results are doubtful; see the notes after them."], "at_300_k_w_per_m_k": 0.129, "along_x_y_and_z_at_300_k_w_per_m_k": [0.126, 0.126, 0.135], "by_temperature_w_per_m_k": {"100 K": 0.122, "150 K": 0.126, "200 K": 0.128, "250 K": 0.128, "300 K": 0.129, "400 K": 0.129, "500 K": 0.129, "600 K": 0.129}, "notes_on_the_results": {"cautions": ["In this cell, some interpolated modes away from Γ are imaginary, and are left out."]}}, "notes_on_the_results": {"caution": ["Some or all of this glass's cells have partly unmixed, into domains about as wide as a cell. So the values can depend on the cell's size, and needn't be a uniform glass's. "]}, "run_times": ["r²SCAN+rVV10 relaxation, perturbation theory and Allen–Feldman sums in our DFT code (100 atoms): 5,647 s on 16 vCPUs (Intel Xeon)."]}